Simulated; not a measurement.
{"formula": "NaLi3SiO4", "space_group": "I4_1/a", "property": "point defect", "of": {"defect": "interstitial H"}, "method": {"name": "r²SCAN supercell at one k-point, searched from several starting structures in PBEsol, corrected for its size, and set against HSE06's band edges", "program": "VASP 6.6.1, with our DFT code for the band edges and the permittivity, and pydefect 0.10.1 for the correction", "known_error": "Hydrogen's levels were 0.07 eV from measured ones on average in eight semiconductors, though in wide gaps it came out deep where a shallow state is also seen; formation energies were 0.5 eV off for Schottky and Frenkel pairs, nearly all in halides, and a like calculation of neutral oxygen vacancies was 0.8 eV off."}, "notes": ["Charges from +1 to −1 were calculated, in a supercell of 72 atoms whose images lie 9.9 Å apart. There, at one mean-value k-point, away from Γ, VASP relaxed eleven defect structures with PBEsol, and then, with r²SCAN, the best at each charge that the defect held. A relaxation stops, often at its first step in the second functional, once it is predicted to gain under 4 meV more in the first or 8 meV in the second, and that gain is counted. One that runs out of steps may have up to 50 meV left. The size correction (after Kumagai and Oba) uses a static permittivity of 7.4 to 8.1 by axis.", "Only its likeliest places were calculated, so a lower one may have been missed. Only the nearest neighbours are listed, so longer bonds may be left out. HSE06 often makes so wide a gap too narrow, by a few tenths of an eV or, in the widest, by over 2 eV, so levels may lie further from one edge or both than is given, and one just inside the true gap may be missed. The edges' error also passes into the formation energies of charged states, and of those with a shallow or localised carrier.", "The remaining notes are on the crystal's structure and ground state.", "The gap in r²SCAN is typically 20 to 30% too narrow, by our tests."], "values": {"host_band_gap_eV": 6.47, "stable_charges": [1, -1], "transition_levels": [{"charges": "+1/-1", "above_valence_band_eV": 4.35, "below_conduction_band_eV": 2.12}], "formation_energy_with_fermi_level_at_valence_band_top_eV": {"+1": -1.69, "0": 3.44, "-1": 7.02}, "formation_energy_with_fermi_level_in_mid_gap_eV": 1.55, "growth_for_these_energies": {"favours_the_defect": "most", "chemical_potentials_from_elements_at_0_K_eV": {"H": -0.71}, "in_equilibrium_with": ["H₂ gas at 1000 K and 1 bar"]}}, "structure": {"origin_choice": 2, "cell": {"a": 10.731, "c": 12.571}, "sites": [["Na", "16f", 0.2214, 0.0136, 0.4046], ["Li", "16f", 0.0003, 0.385, 0.3212], ["Li", "16f", 0.0201, 0.092, 0.056], ["Li", "16f", 0.03, 0.0895, 0.5632], ["Si", "16f", 0.0383, 0.0691, 0.8054], ["O", "16f", 0.0397, 0.3982, 0.9138], ["O", "16f", 0.0519, 0.4234, 0.7009], ["O", "16f", 0.0829, 0.4235, 0.1834], ["O", "16f", 0.0951, 0.4138, 0.453]], "relaxed_in": "r²SCAN", "starting_structure": "a measured one from the Crystallography Open Database"}, "ground_state": {"method": "r²SCAN", "program": "our DFT code", "energy_above_hull_meV_per_atom": 0, "magnetic_order": "none"}, "notes_on_the_results": {"notes": ["Aligned by the mean electrostatic potential, HSE06's valence-band top lies 0.82 eV below r²SCAN's, and its conduction-band bottom 0.20 eV above r²SCAN's, whose gap is 5.46 eV with the supercell's settings. Unless it is said below, a deep level stays put while those edges move, so its depth changes by that edge's shift.", "The level (+1/−1) takes more than one electron at once (negative U), and there the charge 0 lies 0.77 eV higher.", "At a charge of +1, it has 1 O at 1.01 Å, and one Li atom has moved 0.8 Å away from it. At a charge of −1, it has 2 Si at 1.84 to 1.98 Å, 4 Li at 1.99 to 2.30 Å and 1 O at 2.24 Å.", "H₂ is taken as no richer than at 1000 K and 1 bar, and all else is at 0 K. Steam and hydrogen's other gaseous compounds are counted only as solids at 0 K, so in a crystal that hydrogen reduces easily the true formation energy is higher. With the Fermi level less than 1.69 eV above the valence-band top its energy is below zero, so it would form until it had pushed the Fermi level back."]}, "run_times": {"this_property": ["Our DFT code, r²SCAN single point (72 atoms, 16 k-points): 7 s on 16 vCPUs (AMD EPYC).", "Our DFT code, HSE06 single point with band energies (72 atoms, 2×2×2 k-mesh, bands at 2 k-points): 4.9 min on 16 vCPUs (AMD EPYC).", "Our DFT code, r²SCAN single point with band energies (72 atoms, 3×3×3 k-mesh, bands at 4 k-points): 11 s on 16 vCPUs (AMD EPYC).", "Our DFT code, r²SCAN DFPT Γ-point phonons, permittivity and Born charges with their ground state (72 atoms, 16 k-points, further k-points of its own for the field's response): 4.5 min on 16 vCPUs (AMD EPYC).", "pydefect, finite-size charge corrections, 11 runs: 2 to 3 s each on 4 vCPUs (AMD EPYC), summing to 31 s.", "Its runs, timed or not, include those on the perfect crystal, and any on an element, but not those behind its hull of competing phases."]}}